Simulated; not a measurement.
{"formula": "MgZnV4O10", "space_group": "Amm2", "property": "a calculation that gave no result", "of": {"calculation": "magnetocrystalline anisotropy", "settings": {"functional": "r2SCAN", "self-consistent": false}}, "method": {"name": "magnetocrystalline anisotropy, for the crystal as relaxed in r²SCAN+U (U = 1 eV on V)", "program": "dft"}, "notes": ["The remaining notes are on the crystal's structure and ground state.", "r²SCAN+U can choose the wrong magnetic order, or give one to a crystal that really has none.", "A U can give moments to a compound with one d electron that really has none, as it does the metal SrVO₃, and VO₂, whose ions really pair."], "caution": "The crystal's structure or ground state is in some doubt; see the notes after the results.", "structure": {"cell": {"a": 11.125, "b": 3.639, "c": 10.029}, "sites": [["Mg", "2a", 0, 0, 0], ["Zn", "2b", 0.5, 0, 0.2128], ["V", "4c", 0.1513, 0, 0.3089], ["V", "4c", 0.3466, 0, 0.9071], ["O", "2a", 0, 0, 0.4112], ["O", "2b", 0.5, 0, 0.8049], ["O", "4c", 0.1221, 0, 0.1503], ["O", "4c", 0.1723, 0, 0.8748], ["O", "4c", 0.3243, 0, 0.3437], ["O", "4c", 0.3781, 0, 0.0654]], "relaxed_in": "r²SCAN+U (U = 1 eV on V)", "starting_structure": "a calculated one from the Materials Project"}, "ground_state": {"method": "r²SCAN+U", "program": "dft", "energy_above_hull_meV_per_atom": 25, "magnetic_order": "antiferromagnetic"}, "notes_on_the_results": {"notes": ["The anisotropy is not settled, since the spins' response to spin–orbit coupling could not be solved in second variation. Self-consistent runs, which don't need that response, weren't made.", "The remaining notes are on the crystal's structure and ground state.", "Learned potentials relaxed some other structures of this formula and put them higher, and DFT didn't calculate them, so one may still be lower."]}, "run_times": {"this_calculation": ["r²SCAN single point with force-theorem magnetic anisotropy, stopped by an error (16 atoms, 54 k-points, spin-polarised): 36 s on 16 vCPUs (AMD EPYC).", "r²SCAN single point (16 atoms, 54 k-points, spin-polarised): 46 s on 4 vCPUs (AMD EPYC).", "pymatgen, Ewald sums of magnetic dipoles: 1 s on 4 vCPUs (AMD EPYC).", "Together these used 13 vCPU-minutes."]}}